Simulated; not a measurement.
{"formula": "Sr2SnMoO6", "space_group": "P2_1/c", "property": "Mössbauer parameters", "of": {"nucleus": "119Sn"}, "method": {"name": "r²SCAN", "program": "dft", "known_error": "In our tests its isomer shifts missed 27 measured ones by 0.12 mm/s on average, and its splittings were typically a quarter off, and too large for tin(II)."}, "notes": ["The parameters are for atoms at rest. Velocities are for the γ ray of 23.87 keV. The splitting has the sign of eQVzz, for the excited level's tabulated quadrupole moment Q of −132 mb (Stone, IAEA, INDC(NDS)-0833, 2021).", "The hyperfine field rests on the calculated magnetic order, leaves out its orbital and dipolar parts, and isn't given as a value. At Sb in Pd₂MnSb it was 15% too large (Phys. Rev. C 13, OSTI 7362589).", "The isomer shift is against CaSnO₃ or SnO₂, from the density at the nucleus by a straight line that is fitted to the measured shifts of 27 sites. How well it ranks similar crystals hasn't been tested.", "Spin–orbit coupling is left out, which can move the gradients at and beside Sn. In our tests it moved some heavy elements' by next to nothing, and Bi's in Bi₂Se₃ by over half.", "The gradients are those of the magnetic state, whose order, uneven filling of the orbitals or slight distortion can give a site a gradient or an asymmetry that the structure's symmetry forbids.", "The remaining notes are on the crystal's structure and ground state.", "r²SCAN can choose the wrong magnetic order, or give one to a crystal that really has none."], "caution": "The crystal's structure or ground state is in some doubt; see the notes after the results.", "values": {"sites": {"Sn": {"isomer_shift_mm_per_s": 0.1, "quadrupole_splitting_mm_per_s": 0.39, "Vzz_1e21_V_per_m2": -4.71, "asymmetry": 0.14, "Vzz_axis": "towards a neighbouring O", "contact_hyperfine_field_T": null}}}, "structure": {"cell": {"a": 5.68, "b": 5.662, "c": 9.911, "beta": 124.86}, "sites": [["Sr", "4e", 0.2544, 0.0223, 0.7501], ["Sn", "2a", 0, 0, 0], ["Mo", "2d", 0.5, 0, 0.5], ["O", "4e", 0.1793, 0.0136, 0.2466], ["O", "4e", 0.2651, 0.7207, 0.037], ["O", "4e", 0.3166, 0.2264, 0.0352]], "relaxed_in": "r²SCAN", "starting_structure": "a calculated one from the Alexandria database"}, "ground_state": {"method": "r²SCAN", "program": "dft", "energy_above_hull_meV_per_atom": 83, "magnetic_order": "ferromagnetic", "kind_of_order_is_decided_in_this_method": false}, "notes_on_the_results": {"notes": ["At Sn the calculation gives a contact hyperfine field of +31.6 T, counted as positive along the crystal's net spin moment.", "By Löwdin's projections, Sn's valence shell holds 0.75 s and 1.50 p electrons, of which the p orbital along the axis of Vzz holds 0.51 electrons, and the two across it 0.50 each on average. These counts move charge from anions to cations, so they compare only between sites with like neighbours, and to about 0.03 electron. In our tests an imbalance of under 0.2 electron followed the gradient poorly. In a few test crystals an s electron was worth about +3.6 mm/s of shift, and a p electron −0.4.", "The remaining notes are on the crystal's structure and ground state.", "The magnetic order is undecided, since the lowest states are too close to rank with confidence.", "The gap depends on the order: in r²SCAN and on the same k-points, another state, with opposed spins and no net moment, has a gap of 0.39 eV.", "Without a U, the gap in r²SCAN of a compound with moments on an open d shell can be several times too narrow."]}, "run_times": {"this_property": ["r²SCAN single point with electric field gradients, 2 runs (20 atoms, spin-polarised): 54 s (350 k-points) and 95 s (756 k-points) on 16 vCPUs (AMD EPYC).", "r²SCAN single point (20 atoms, 360 k-points, spin-polarised): 70 s on 16 vCPUs (AMD EPYC).", "Together these used 58 vCPU-minutes."]}}